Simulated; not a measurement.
{"formula": "CrO(PO4)", "space_group": "Pnma", "property": "a calculation that gave no result", "of": {"calculation": "the phonons' Boltzmann equation", "settings": {"functional": "r2SCAN+U", "temperature": 300, "grain": 100}}, "method": {"name": "the phonons' Boltzmann equation, for the crystal as relaxed in r²SCAN+U (U = 1 eV on Cr)", "program": "dft"}, "notes": ["The remaining notes are on the crystal's structure and ground state.", "In our tests on oxides, the gap in r²SCAN with a U missed measured ones by 0.5 eV on average, and was about as often too wide as too narrow.", "r²SCAN+U can choose the wrong magnetic order, or give one to a crystal that really has none."], "caution": "The crystal's structure or ground state is in some doubt; see the notes after the results.", "structure": {"cell": {"a": 7.92, "b": 6.003, "c": 7.062}, "sites": [["Cr", "4c", 0.1891, 0.25, 0.2089], ["P", "4c", 0.3804, 0.25, 0.6081], ["O", "4c", 0.0514, 0.25, 0.9927], ["O", "4c", 0.2329, 0.25, 0.4685], ["O", "4c", 0.3688, 0.25, 0.1273], ["O", "8d", 0.1325, 0.5485, 0.2422]], "relaxed_in": "r²SCAN+U (U = 1 eV on Cr)", "starting_structure": "a calculated one from the Alexandria database"}, "ground_state": {"method": "r²SCAN+U", "program": "dft", "energy_above_hull_meV_per_atom": 32, "magnetic_order": "antiferromagnetic"}, "notes_on_the_results": {"notes": ["The conductivity isn't settled, since in 1 of the first 2 pairs of displaced supercells the electrons settled with other magnetic moments than the crystal's at rest.", "The remaining notes are on the crystal's structure and ground state.", "Another structure of this formula, one from the Materials Project in space group P4/n, lies 6 meV per atom below the crystal."]}, "run_times": {"this_calculation": ["Drawing of randomly displaced supercells: 3 s on 4 vCPUs (AMD EPYC).", "r²SCAN+U single point, 4 runs (2×2×2 k-mesh, spin-polarised): from 20 s (84 atoms) to 1.9 min (140 atoms) on 16 vCPUs (AMD EPYC), summing to 4.8 min.", "Together these used 77 vCPU-minutes."]}}